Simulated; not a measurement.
{"step": "AlH3(N(CH3)3)* → AlH3* + N(CH3)3*", "covered_by": "Cl*, 7 in the cell, or 6.8 a nm²", "face": "Ir(111)", "about": "Part of a network of reactions for the thermal atomic layer deposition of Ir on itself. In rev-vdW-DF2's tests of this slab with Cl, CO and an adatom, a finer k-mesh than the energies' moved an energy of adsorption by up to 0.02 eV (1.0%), a wider cell (where the site was the same) by 0.05 eV (2.3%), and more held layers by 0.06 eV (2.9%), where the percentages are of those energies' mean size.", "method": "Plane-wave PAW DFT in our DFT code. rev-vdW-DF2 made the structures and vibrations, from starts that learned potentials proposed, and r²SCAN+rVV10, optB88-vdW and RPBE are single points on those structures. optB88-vdW is close kin to rev-vdW-DF2, so their agreement shows little. RPBE has no dispersion, so it binds large fragments too weakly, to the slab and to each other. A star marks what is adsorbed. Energies are electronic, with no zero-point energy unless they say so. PET-MAD ran with D3 dispersion. The slab is Ir96, with its lowest 64 atoms held, in a cell of 1.03 nm² by 32.5 Å, with a dipole correction. Its k-mesh is 2×2 shifted for structures and 3×3 shifted for energies, which are extrapolated from a Gaussian smearing of 0.2 eV. Each energy had a search for lower electronic states. rev-vdW-DF2's also tested for a magnet, and the other methods have spin only where it found one. In a bond or a structure the slab's atoms are marked (s) and the layer's (l), and z is from the slab's highest atom under the layer alone. Atoms count as bonded within 1.22 times the sum of their covalent radii plus 0.1 Å, and hollows of different stacking aren't told apart. Wavenumbers are with the slab held still, so by the reduced mass the stretch of a bond to one of its atoms is too low, by up to about half where that atom is much the lighter. The layer is held still too, so the stretch of a heavy atom's bond to one of its light atoms can be several times too low. The layer's copies are spectators, and whatever the equation names is added to them. Every structure has that same count, which stay whole on the slab but are arranged anew, and its energy is taken against the layer alone, as its own search arranged it, which needn't be the lowest way. What is added can squeeze the spectators into the rest of a small cell, which can cost more than on a wide face at this coverage. Only a metal atom that is added, bare or in a complex, may bond to spectators, and not if one of its ligands is their like. Any other bond to one counts as another species, and so as another step. Whether such a layer would form, or last at a process's temperature, isn't tested here. Each reactant and product is at its lowest found, in a cell of its own with the whole layer. But AlH3(N(CH3)3)* was sought by landing the free molecule, so a lower form may lie behind a barrier. A path may pass through such a form, and the values still count from the given one.", "the_layer_alone_in_rev-vdW-DF2": {"copies_by_their_bonds": {"Cl to 2 Ir": 4, "Cl to 3 Ir": 2, "Cl to 1 Ir": 1}}, "search": "The learned potential PET-MAD began 36 scans and 80 guesses with the bonds half made, tried tops in 64 further arrangements of the spectators, and refined the lowest. DFT tried 2 of its lowest paths, and a lower one may exist. Moves between sites, of the spectators too, are taken to be faster than the step.", "known_errors": ["Against 15 barriers of small molecules on Ru, Rh, Ir and NiAl, derived from measurements (three are those of functionals that match molecular beams, one of them RPBE), the mean absolute error was 0.41 eV (46% of the mean size) in rev-vdW-DF2, 0.50 (55%) in r²SCAN+rVV10, 0.35 (39%) in optB88-vdW and 0.16 (18%) in RPBE. On average rev-vdW-DF2 put the 7 from the gas 0.56 eV (77%) too low, the 5 splittings on the surface 0.29 eV (31%) too low and the 3 recombinations 0.28 eV (22%) too high. In rev-vdW-DF2, 29 differences between them of over 0.2 eV (0.87 on average) were 58% off, and 86% had the right sign. So rev-vdW-DF2 missed our pass mark (0.2 eV and 25%, with differences under 50% off and 85% right in sign). RPBE met it. Trends between faces are barely tested. No measured case had a halogen, a precursor or a large ligand, or was on Mo or a silicide.", "In all 26 whole reactions that were checked against tabulated enthalpies (of metal halides, carbonyls and RuO₄), all four methods put the way from the gaseous precursor to the film too far uphill, by a mean 1.6 to 1.9 eV a molecule (47% to 57% of the mean size). Their spread doesn't show this error, and how it's shared among the steps is unknown.", "That check is of clean faces. Among spectators only two values were checked, water's binding among O on Ru and CO's barrier to burning among O on Rh (with 0.44 of a layer, against the measured 0.5), and the mean absolute error was 0.18 eV (20% of the mean size) in rev-vdW-DF2, 0.33 (37%) in r²SCAN+rVV10, 0.18 (21%) in optB88-vdW and 0.27 (30%) in RPBE. These are too few for a pass.", "A lower arrangement may exist. A fragment that is no step's reactant has seldom had such a start.", "Of 161 random states and tops on covered faces, a search twice as long from another seed found one lower by over 0.1 eV for 29 (18%), by 1.12 eV at most, and only a higher one for 25. It found one for 1 of the 2 that had none.", "In 14 random cases with no spin in the narrower cells, VASP's r²SCAN+rVV10 gave the saddles' heights over their two ends within 0.008 eV of this program's on average (1.0% of their mean size), and 0.04 eV at worst."], "outcome": "On the lowest proposed path DFT couldn't converge this step's saddle, so the barrier is only an estimate, which may be too high or too low. The top is no stationary point: DFT relaxed it with its reacting coordinates held where PET-MAD's path was highest, and with springs on any other bond within the adsorbate that was about to part. Its distances from the slab were held too, as a first relaxation slid away from that point or was otherwise unsound. ", "entrance": "PET-MAD pressed the molecule through the layer onto the slab and lifted it off in several ways, and DFT relaxed only the highest point of the lowest one or two, with the height of its centre held and springs that keep its bonds from stretching far, which can raise it. A point whose layer then moved by over 0.8 Å is passed over, so the easiest way in may be lower. It lay 3.9 Å from the slab, and at -0.40 eV against the free molecule in rev-vdW-DF2. So no clear barrier over the gas was seen, but the potential may hide one further in. The layer moved by up to 0.4 Å in that relaxation, so a point further in may lie higher.", "in_rev-vdW-DF2": {"apart": {"AlH3(N(CH3)3)*": "Al to 3 Ir; H to 1 Ir (×3)"}, "at_the_top": {"bonds_to_the_slab_Å": {"Al1–Ir(s)": [2.42, 2.43, 2.44], "H15–Ir(s)": [1.65], "H16–Ir(s)": [1.65], "H17–Ir(s)": [1.65]}, "own_bonds_Å": {"C2–N6": 1.45, "N6–C7": 1.45, "N6–C11": 1.45, "Al1–H15": 1.89, "Al1–H16": 1.89, "Al1–H17": 1.89}, "bader_charge_e": 1.4, "bader_charges_e": {"Al1": 2.05, "C2": 0.34, "N6": -0.99, "C7": 0.34, "C11": 0.34}, "work_function_eV": {"the_layer_alone": 5.58, "with_it": 4.84}, "wavenumbers_cm-1": "54i 29 41 46 77 79 184 203 255 262 268 319 340 413 416 527 537 549 751 791 796 811 1032 1034 1041 1085 1087 1158 1270 1272 1394 1395 1428 1430 1430 1432 1448 1457 1458 1858 1862 1882 2825 2827 2839 2974 2976 2977 3020 3022 3023", "to_the_nearest_spectators_Å": ["Al1–Cl(l) 3.05", "Al1–Cl(l) 3.06", "Al1–Cl(l) 3.19"], "structure_Å": "Al1 0.00 0.00 1.73; C2 -1.16 -0.79 5.88; H3 -1.14 -1.80 5.46; H4 -1.26 -0.86 6.98; H5 -2.04 -0.26 5.48; N6 0.04 -0.07 5.49; C7 1.27 -0.77 5.85; H8 2.13 -0.23 5.44; H9 1.26 -1.79 5.44; H10 1.39 -0.84 6.96; C11 0.04 1.33 5.88; H12 -0.86 1.82 5.49; H13 0.93 1.83 5.47; H14 0.05 1.45 6.99; H15 1.60 -1.00 1.60; H16 0.00 1.88 1.57; H17 -1.60 -0.99 1.61; Ir(s) -1.43 -0.86 -0.03; Ir(s) 1.43 -0.87 -0.04; Ir(s) -0.01 1.62 -0.06; Cl(l) 2.59 1.46 2.41; Cl(l) -2.60 1.47 2.40; Cl(l) 0.00 -3.12 2.39"}}, "notes": ["The clean face's top is no saddle."], "doubts": ["Some of these results are doubtful; see the notes after them."], "notes_on_the_results": {"doubts": ["In rev-vdW-DF2 2 of 3 starts of AlH3(N(CH3)3)* didn't stay as they were. The lowest of those became AlH2(N(CH3)3)* + H*, 0.12 eV below the given state, which may be short-lived.", "On PET-MAD 15 of 56 starts of AlH3(N(CH3)3)* broke up, so it may split where it reaches the slab, as most of those starts put it in a ready hole in the layer. Its state is only the lowest that stayed whole."]}, "run_times": ["a search for a fragment's layers with the learned potential PET-MAD (112 atoms): 2,053 s on 16 vCPUs (AMD EPYC).", "anneals by molecular dynamics, and relaxations with a learned potential, and not DFT (103 atoms): 109 s on one shared H100.", "relaxations with a learned potential, and not DFT (103 atoms): 1 s on one shared H100.", "rev-vdW-DF2 relaxation of a slab in our DFT code, 4 runs (103 atoms): 81 to 131 s each on 16 vCPUs (AMD EPYC).", "rev-vdW-DF2 single point on a slab in our DFT code, with a search for lower electronic states, 4 runs (103 to 120 atoms): 65 to 843 s each on 16 vCPUs (AMD EPYC, Intel Xeon).", "a search for a fragment's poses with the learned potential PET-MAD (113 atoms): 2,632 s on 16 vCPUs (Intel Xeon).", "a search for a step's saddles with the learned potential PET-MAD, 2 runs (113 to 120 atoms): 2,803 to 3,513 s each on 16 vCPUs (AMD EPYC).", "a search for a fragment's poses among spectators with the learned potential PET-MAD (120 atoms): 1,331 s on 16 vCPUs (Intel Xeon).", "rev-vdW-DF2 search for a saddle and its ends in our DFT code, with the learned potential PET-MAD choosing the steps (120 atoms): 2,207 s on 16 vCPUs (Intel Xeon).", "r²SCAN+rVV10 single point on a slab in our DFT code, with a search for lower electronic states, 2 runs (103 to 120 atoms): 382 to 405 s each on 16 vCPUs (AMD EPYC).", "optB88-vdW single point on a slab in our DFT code, with a search for lower electronic states, 2 runs (103 to 120 atoms): 137 to 151 s each on 16 vCPUs (AMD EPYC).", "RPBE single point on a slab in our DFT code, with a search for lower electronic states, 2 runs (103 to 120 atoms): 108 to 141 s each on 16 vCPUs (AMD EPYC, Intel Xeon).", "rev-vdW-DF2 relaxation of a held top in our DFT code, with the learned potential PET-MAD choosing the steps (120 atoms): 167 s on 16 vCPUs (Intel Xeon).", "rev-vdW-DF2 force constants of an adsorbate by finite differences in our DFT code, 3 runs (120 atoms): 975 to 1,681 s each on 16 vCPUs (AMD EPYC, Intel Xeon)."]}